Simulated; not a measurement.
{"material": "amorphous Ge₄₀Sb₂₁Te₃₉", "family": "selector and phase-change alloys", "design": {"base": "Ge", "second": "Te", "second_percent": 39, "third": "Sb", "third_percent": 21, "fourth": null, "fourth_percent": 0}, "nominal_atomic_percent": {"Ge": 40.0, "Sb": 21.0, "Te": 39.0}, "method": "One cell of this glass, which learned potentials quenched from the melt and DFT then relaxed. One cell's values scatter about the glass's. The melts were cooled under a load, which was chosen to bring six trial glasses near their measured densities. So fast a quench leaves more disorder than a real glass has, and the composition may really crystallise or unmix. VASP then calculated the cells in r²SCAN+rVV10 at one k-point, without spin. A cell counts as relaxed if no force is over 0.15 eV/Å. A learned potential proposes how the ions follow a strain or a field, and directions in which it slides are pinned. That can leave one cell's modulus a fifth too high. The moduli are Voigt's averages, an upper bound. Neighbours are counted within 0.4 Å of the sum of their covalent radii but not across four-membered rings, and their means are over the atoms. The mean bond length averages each kind of bond's median. The formation energy is from the elements' crystals and molecules, whose runs had their own cutoff and k-meshes, with no correction. The electrons' responses are plain r²SCAN's. The spectrum is of independent electrons on a finer mesh, with the empty bands raised by HSE06's shift. Tauc's line is fitted where α is 100,000 to 400,000 per cm. The index is at 1550 nm, from that spectrum alone. The index leaves out the defects' absorption, below the Tauc gap or under 0.25 eV in r²SCAN. A nearly gapless cell's index can be a fifth from the others'.", "check_against_measurements": {"summary": "Against measurements on chalcogenide films and glasses, this method's mean error, and its root-mean-square error in a change, were: density 3% low and 4% (32 cases, and 1 with no value); Young's modulus 14% low and 20% (32 cases); index 7% high and 11% (18 cases); dielectric constant κ 4% high and 24% (8 cases, and 2 with no value); Tauc gap 22% low and 29% (27 cases). Over amorphous materials of all sorts, they were 1% high and 2% for 50 bond lengths, and 1% high and 13% for 53 coordination numbers. Between like materials the Tauc gap did no better than predicting no change. There were too few cases to judge dielectric constant κ. No formation energy or thermal conductivity was compared.", "properties": {"density": {"bar": "met", "least_change_taken_as_resolved": "10%"}, "Young's modulus": {"bar": "missed, with an error in a change of 20%, against a bar of 13% and 44% for predicting no change", "least_change_taken_as_resolved": "22%"}, "refractive index": {"bar": "missed, with an error in a change of 11%, against a bar of 3.5% and 22% for predicting no change", "least_change_taken_as_resolved": "13%"}, "mean bond length": {"bar": "missed, with an error in a change of 2.7% among films, against a bar of 2% and 22% for predicting no change", "least_change_taken_as_resolved": "4%"}, "mean coordination number": {"bar": "missed, with an error in a change of 13% (15% among films), against a bar of 10% and 69% for predicting no change", "least_change_taken_as_resolved": "17%"}}, "failed": {"Tauc gap, between like materials": "an error in a change of 29%, against a bar of 9% and 24% for predicting no change"}}, "doubts": ["Its gap in r²SCAN is under 0.25 eV on the spectrum's finer mesh, and defect levels often inflate such a cell's ε∞, which here is 21.1."], "atoms_in_the_cell": {"Ge": 39, "Sb": 20, "Te": 38}, "density_g_per_cm3": 5.595, "youngs_modulus_gpa": 31.251, "mean_coordination": 3.052, "mean_bond_length_angstrom": 2.698, "formation_energy_ev_per_atom": 0.082, "static_dielectric_constant": 31.509, "refractive_index": 4.808, "tauc_gap_ev": 0.491, "bulk_modulus_gpa": 22.877, "shear_modulus_gpa": 12.281, "electronic_dielectric_constant": 21.114, "hse06_gap_between_levels_at_gamma_ev": 0.624, "failures": [], "structure_from_the_learned_potential": {"cubic_cell_side_angstrom": 14.428, "positions_angstrom": {"Ge": [[12.337, 4.651, 6.74], [9.666, 6.11, 1.193], [0.458, 1.296, 14.416], [4.354, 2.157, 2.35], [4.424, 8.376, 8.576], [5.48, 0.657, 6.119], [3.331, 3.892, 3.759], [11.997, 11.698, 0.756], [13.031, 7.018, 12.693], [10.029, 4.933, 7.664], [9.344, 14.134, 5.116], [0.438, 0.206, 2.202], [0.594, 9.254, 10.582], [8.294, 6.41, 4.463], [11.899, 9.354, 1.627], [12.11, 3.266, 10.698], [0.813, 10.397, 4.808], [4.828, 5.278, 11.239], [2.736, 14.398, 10.312], [13.61, 0.121, 12.724], [6.272, 2.672, 7.359], [9.796, 11.634, 12.096], [5.335, 13.405, 1.04], [4.386, 4.299, 7.615], [7.31, 0.461, 0.29], [5.015, 11.582, 13.827], [2.092, 2.232, 5.078], [12.553, 4.565, 12.855], [1.003, 7.294, 11.963], [2.757, 10.758, 13.246], [4.177, 2.555, 14.34], [7.524, 10.959, 11.509], [4.167, 11.497, 5.624], [12.74, 13.257, 2.555], [13.205, 10.686, 11.347], [0.06, 3.748, 14.282], [7.034, 0.07, 4.318], [13.509, 12.137, 13.292], [3.206, 14.384, 5.383]], "Sb": [[14.282, 8.304, 8.166], [5.65, 7.949, 1.942], [9.679, 1.097, 7.442], [9.41, 3.915, 10.151], [6.637, 9.431, 13.532], [7.517, 9.569, 9.275], [11.716, 8.922, 4.281], [11.16, 9.249, 12.238], [3.921, 7.618, 4.346], [10.413, 13.682, 10.422], [14.024, 4.785, 2.303], [2.145, 5.355, 10.465], [9.587, 8.724, 0.525], [9.952, 8.047, 9.933], [6.882, 1.286, 9.57], [3.195, 14.145, 2.599], [2.639, 8.197, 13.924], [9.093, 11.711, 8.148], [2.295, 5.774, 2.273], [12.868, 12.436, 9.361]], "Te": [[6.448, 12.246, 3.138], [1.863, 10.895, 7.157], [2.969, 10.616, 3.317], [8.531, 3.307, 5.997], [7.021, 2.013, 2.568], [7.011, 5.57, 1.194], [13.019, 11.885, 4.774], [6.041, 13.357, 8.011], [9.148, 11.548, 5.354], [1.035, 11.781, 0.507], [8.798, 6.139, 11.746], [5.976, 6.1, 8.899], [9.519, 12.311, 0.189], [6.479, 2.491, 13.207], [5.595, 9.096, 6.177], [13.758, 7.694, 0.758], [2.588, 4.608, 13.753], [10.743, 0.484, 3.051], [14.374, 7.935, 4.495], [11.58, 10.202, 8.089], [12.876, 5.888, 9.158], [11.22, 1.156, 12.48], [2.803, 0.51, 13.485], [10.845, 6.084, 3.619], [5.833, 12.951, 11.762], [4.253, 2.321, 10.043], [2.422, 11.125, 10.661], [2.236, 6.717, 7.87], [1.549, 14.262, 7.586], [5.251, 5.097, 5.027], [14.181, 2.19, 3.847], [0.183, 0.954, 10.476], [12.334, 1.979, 7.405], [8.031, 8.889, 3.198], [10.746, 3.909, 0.255], [1.322, 2.723, 7.503], [4.695, 8.046, 11.972], [9.197, 7.301, 6.878]]}}, "structure_relaxed_by_dft": {"cubic_cell_side_angstrom": 14.426, "positions_angstrom": {"Ge": [[12.37, 4.611, 6.726], [9.701, 6.103, 1.271], [0.386, 1.281, 0.104], [4.318, 2.147, 2.284], [4.403, 8.452, 8.392], [5.475, 0.625, 6.188], [3.388, 3.911, 3.747], [11.912, 11.694, 0.806], [12.972, 6.991, 12.624], [10.074, 4.967, 7.709], [9.381, 14.219, 5.133], [0.358, 0.202, 2.323], [0.506, 9.205, 10.559], [8.359, 6.366, 4.517], [11.925, 9.328, 1.64], [12.106, 3.229, 10.729], [0.875, 10.424, 4.752], [4.904, 5.462, 11.184], [2.784, 14.246, 10.284], [13.576, 0.115, 12.777], [6.196, 2.648, 7.468], [9.706, 11.698, 12.147], [5.358, 13.398, 1.105], [4.386, 4.417, 7.555], [7.298, 0.466, 0.276], [4.981, 11.56, 13.894], [2.105, 2.322, 5.096], [12.613, 4.531, 12.874], [0.977, 7.203, 11.896], [2.693, 10.713, 13.323], [4.084, 2.482, 14.24], [7.449, 11.023, 11.518], [4.371, 11.47, 5.424], [12.675, 13.242, 2.601], [13.16, 10.713, 11.337], [0.129, 3.75, 14.307], [7.039, 0.091, 4.382], [13.449, 12.127, 13.34], [3.218, 0.058, 5.309]], "Sb": [[14.284, 8.35, 8.063], [5.681, 7.932, 1.92], [9.647, 1.098, 7.485], [9.416, 3.947, 10.178], [6.617, 9.398, 13.484], [7.466, 9.574, 9.315], [11.7, 8.887, 4.312], [11.072, 9.383, 12.309], [3.976, 7.555, 4.31], [10.339, 13.682, 10.396], [14.13, 4.95, 2.287], [2.195, 5.356, 10.323], [9.564, 8.701, 0.596], [9.885, 8.084, 10.062], [6.789, 1.185, 9.671], [3.164, 14.123, 2.545], [2.655, 8.073, 13.838], [9.056, 11.699, 8.161], [2.458, 5.813, 2.223], [12.852, 12.514, 9.363]], "Te": [[6.548, 12.232, 3.181], [2.016, 10.882, 7.09], [3.023, 10.463, 3.191], [8.492, 3.322, 6.109], [6.982, 2.012, 2.564], [7.017, 5.521, 1.222], [12.977, 11.815, 4.819], [6.021, 13.263, 8.06], [9.28, 11.607, 5.358], [0.97, 11.746, 0.581], [8.679, 6.129, 11.804], [6.035, 6.209, 8.799], [9.488, 12.513, 0.212], [6.433, 2.547, 13.208], [5.807, 9.238, 6.129], [13.828, 7.749, 0.653], [2.551, 4.458, 13.405], [10.844, 0.592, 3.134], [14.387, 7.947, 4.505], [11.539, 10.18, 8.179], [12.908, 5.977, 9.104], [11.169, 1.142, 12.435], [2.719, 0.342, 13.554], [10.923, 6.001, 3.677], [5.765, 13.014, 11.832], [4.168, 2.177, 10.133], [2.263, 11.149, 10.738], [2.238, 6.738, 7.698], [1.577, 14.112, 7.469], [5.388, 5.042, 5.033], [14.229, 2.351, 3.821], [0.188, 0.752, 10.461], [12.318, 1.946, 7.454], [8.061, 8.858, 3.228], [10.709, 3.938, 0.241], [1.366, 2.617, 7.551], [4.647, 8.159, 11.776], [9.16, 7.32, 6.902]]}}, "run_times": ["melt and quench on a learned NEP in LAMMPS, and an anneal on PET-MAD-S 1.6, 6 runs (97 to 103 atoms): 1,094 to 1,208 s each on 4 vCPUs (AMD EPYC).", "r²SCAN+rVV10 relaxation in VASP, 6 runs (97 to 103 atoms): 450 to 2,589 s each on 16 vCPUs (AMD EPYC, Intel Xeon).", "r²SCAN response to a field in VASP, 3 runs (97 to 103 atoms): 3,235 to 4,448 s each on 16 vCPUs (AMD EPYC).", "r²SCAN+rVV10 force constants in VASP, 3 runs (97 to 103 atoms): 387 to 688 s each on 16 vCPUs (AMD EPYC, Intel Xeon).", "r²SCAN+rVV10 elastic constants in VASP, 6 runs (97 to 103 atoms): 874 to 1,640 s each on 16 vCPUs (AMD EPYC, Intel Xeon).", "HSE06 levels in VASP, 4 runs (97 to 103 atoms): 154 to 333 s each on 16 vCPUs (AMD EPYC, Intel Xeon).", "r²SCAN optical spectrum in VASP, 4 runs (97 to 103 atoms): 464 to 871 s each on 16 vCPUs (AMD EPYC, Intel Xeon).", "r²SCAN response to a field in VASP, with no result: 126 s on 16 vCPUs (AMD EPYC)."]}